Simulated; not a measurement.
{"formula": "AlN", "space_group": "P6_3mc", "property": "the band gap as a Kohn–Sham gap plus an explicit derivative discontinuity", "method": {"name": "the GLLB-SC potential, starting from the crystal as relaxed in r²SCAN", "program": "GPAW 26.7.0", "run_in": "GLLB-SC", "in_general": "Kuisma and colleagues' potential (2010) models exact exchange, and jumps when an electron is added. It runs self-consistently on the ground state's structure, in any antiferromagnetic order, without spin–orbit coupling. Against measured gaps (Tran and Blaha's list, 2017), at measured cells, ours err by 0.35 eV without bias for 29 common s–p semiconductors. They average 0.8 eV too high for 19 wide-gap insulators, and 0.9 too low for four copper(I) compounds. GPAW gives the levels and the discontinuity, and our own scripts find the band edges. Any check in JDFTx uses pseudopotentials from an atomic solver of our own, since it can't read GPAW's files."}, "values": {"band_gap_in_GLLB-SC_in_eV": 6.52, "excess_of_the_least_direct_gap_over_the_band_gap_in_GLLB-SC_in_eV": 0}, "structure": {"cell": {"a": 3.107, "c": 4.978}, "sites": [["Al", "2b", "1/3", "2/3", 0], ["N", "2b", "1/3", "2/3", 0.3816]], "relaxed_in": "r²SCAN", "starting_structure": "a measured one from the Crystallography Open Database"}, "notes_on_the_results": {"notes": ["Band gap in GLLB-SC, by GPAW, on the structure that r²SCAN gave: 6.52 eV, direct, at Γ.", "The Kohn–Sham levels lie 4.65 eV apart, and the derivative discontinuity raises the empty ones by 1.87 eV.", "Band gap in r²SCAN itself, by our DFT code in the ground state: 4.88 eV, direct, at Γ."]}, "run_times": {"this_calculation": ["GPAW, GLLB-SC ground state and band-edge search (4 atoms, 320 k-points): 17 s on 16 vCPUs (AMD EPYC)."]}}